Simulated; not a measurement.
{"material": "amorphous Al₄₅Ti₂₁Zr₂₁Hf₁₃ oxide", "family": "amorphous high-κ oxides", "design": {"base": "Al", "second": "Zr", "second_percent": 21, "third": "Hf", "third_percent": 13, "fourth": "Ti", "fourth_percent": 21, "nitrogen": 0}, "nominal_atomic_percent": {"Al": 16.22, "Hf": 4.68, "O": 63.96, "Ti": 7.57, "Zr": 7.57}, "method": "One cell of this glass, which learned potentials quenched from the melt and DFT then relaxed. One cell's values scatter about the glass's. Springs kept the hot anions from pairing. So fast a quench leaves more disorder than a real glass has, and the composition may really crystallise or unmix. VASP then calculated the cells in r²SCAN+rVV10 at one k-point, without spin. A cell counts as relaxed if no force is over 0.15 eV/Å. A learned potential proposes how the ions follow a strain or a field, and directions in which it slides are pinned. That can leave one cell's modulus a fifth too high. The moduli are Voigt's averages, an upper bound. Neighbours are counted within 1.32 times the cation's usual distance to its three nearest anions, and their means are over the cations. The mean bond length averages each kind of bond's median. The formation energy is from the elements' crystals and molecules, whose runs had their own cutoff and k-meshes, with no correction. The electrons' responses are plain r²SCAN's. The spectrum is of independent electrons on a finer mesh, with the empty bands raised by HSE06's shift. Tauc's line is fitted where α is 30,000 to 200,000 per cm, and no gap is given where it ends well below the cells' lowest transitions. The index is at 633 nm, from ε∞ in a finite field, with that spectrum's dispersion.", "check_against_measurements": {"summary": "Against measurements on dense films and bulk glasses of oxides and oxynitrides, this method's mean error, and its root-mean-square error in a change, were: density 1% low and 5% (45 cases); Young's modulus 18% low and 21% (29 cases); index 1% high and 3% (34 cases); dielectric constant κ 3% low and 37% (76 cases); Tauc gap 13% low and 23% (31 cases, and 1 with no value). Over amorphous materials of all sorts, they were 1% high and 2% for 50 bond lengths, and 1% high and 13% for 53 coordination numbers. No formation energy or thermal conductivity was compared.", "properties": {"density": {"bar": "met", "least_change_taken_as_resolved": "12%"}, "Young's modulus": {"bar": "missed, with an error in a change of 21% (23% among films), against a bar of 11% and 64% for predicting no change", "least_change_taken_as_resolved": "26%"}, "refractive index": {"bar": "missed, with an error in a change of 4.1% among films, against a bar of 3.5% and 19% for predicting no change", "least_change_taken_as_resolved": "7%"}, "dielectric constant κ": {"bar": "missed, with an error in a change of 37% (45% among films), against a bar of 15% and 90% for predicting no change", "least_change_taken_as_resolved": "57%"}, "Tauc gap": {"bar": "missed, with an error in a change of 23%, against a bar of 9% and 39% for predicting no change", "least_change_taken_as_resolved": "26%"}, "mean bond length": {"bar": "missed, with an error in a change of 2.7% among films, against a bar of 2% and 22% for predicting no change", "least_change_taken_as_resolved": "4%"}, "mean coordination number": {"bar": "missed, with an error in a change of 13% (15% among films), against a bar of 10% and 69% for predicting no change", "least_change_taken_as_resolved": "17%"}}}, "atoms_in_the_cell": {"Al": 16, "Hf": 5, "O": 64, "Ti": 7, "Zr": 8}, "density_g_per_cm3": 4.836, "youngs_modulus_gpa": 139.826, "mean_coordination": 5.417, "mean_bond_length_angstrom": 1.969, "formation_energy_ev_per_atom": -3.413, "static_dielectric_constant": 13.733, "refractive_index": 1.981, "tauc_gap_ev": 4.625, "bulk_modulus_gpa": 138.035, "shear_modulus_gpa": 52.52, "electronic_dielectric_constant": 3.804, "hse06_gap_between_levels_at_gamma_ev": 4.465, "failures": [], "structure_from_the_learned_potential": {"cubic_cell_side_angstrom": 10.536, "positions_angstrom": {"Al": [[7.77, 8.829, 8.215], [7.196, 1.986, 8.059], [10.161, 1.897, 8.558], [10.093, 5.688, 4.998], [8.225, 4.773, 0.812], [5.339, 7.533, 6.809], [0.78, 7.695, 5.804], [9.469, 6.881, 2.786], [4.542, 6.19, 9.562], [1.642, 7.53, 2.557], [0.88, 4.444, 7.091], [1.646, 3.271, 4.719], [2.313, 1.409, 6.765], [0.614, 9.741, 8.204], [3.38, 3.657, 8.077], [2.957, 8.274, 7.977]], "Hf": [[4.552, 0.296, 2.086], [4.575, 0.285, 8.57], [9.146, 9.949, 2.58], [6.963, 2.573, 3.168], [7.35, 0.646, 0.138]], "O": [[9.41, 3.528, 0.913], [8.723, 1.599, 6.94], [8.247, 7.368, 9.125], [0.736, 1.517, 9.992], [5.857, 1.724, 1.335], [2.97, 4.479, 4.25], [3.471, 7.395, 6.34], [6.006, 1.998, 9.458], [1.698, 4.005, 0.579], [3.621, 7.171, 3.28], [0.381, 9.267, 9.893], [10.48, 8.195, 1.969], [7.299, 3.629, 7.396], [6.313, 6.702, 3.184], [8.839, 6.336, 1.222], [9.315, 9.575, 7.617], [7.173, 7.819, 6.904], [5.732, 3.59, 4.352], [3.007, 7.008, 9.287], [5.574, 6.368, 8.205], [5.563, 9.146, 1.823], [9.642, 7.592, 5.363], [0.015, 3.928, 5.31], [0.675, 0.823, 7.42], [1.949, 4.671, 8.492], [8.668, 5.708, 3.881], [3.3, 1.91, 8.3], [3.642, 0.204, 6.499], [5.249, 6.333, 0.587], [4.096, 3.908, 1.753], [8.665, 5.398, 6.357], [5.861, 6.127, 5.671], [2.324, 9.074, 1.803], [0.317, 0.439, 1.927], [8.547, 1.608, 9.391], [0.561, 6.284, 3.466], [3.709, 10.05, 3.926], [1.667, 8.534, 4.43], [4.082, 0.137, 0.049], [8.326, 2.681, 4.602], [2.665, 1.108, 1.97], [4.463, 4.1, 6.784], [6.766, 9.972, 9.144], [10.171, 10.432, 4.405], [7.581, 10.163, 5.358], [4.696, 8.823, 7.966], [10.097, 3.519, 7.845], [8.312, 8.282, 3.27], [8.491, 9.542, 0.635], [7.245, 4.709, 9.865], [6.943, 4.055, 1.788], [1.89, 1.474, 4.901], [4.24, 4.422, 9.516], [2.239, 6.252, 1.379], [8.124, 1.066, 2.144], [6.014, 1.009, 7.127], [2.072, 3.214, 6.536], [1.232, 3.275, 2.964], [0.217, 6.336, 9.787], [2.512, 9.87, 8.826], [0.907, 5.993, 6.223], [5.409, 8.627, 5.227], [1.303, 8.481, 7.238], [5.706, 1.044, 3.708]], "Ti": [[5.202, 7.363, 2.082], [1.754, 5.642, 10.081], [4.69, 4.712, 5.179], [2.551, 4.559, 2.283], [9.128, 0.041, 5.976], [3.596, 8.276, 4.691], [8.797, 3.432, 6.166]], "Zr": [[7.551, 7.154, 4.847], [1.648, 0.043, 3.53], [5.541, 3.593, 0.32], [5.414, 0.119, 5.427], [7.428, 5.646, 8.023], [9.602, 7.86, 0.012], [0.445, 2.539, 1.227], [1.982, 10.378, 0.267]]}}, "structure_relaxed_by_dft": {"cubic_cell_side_angstrom": 10.543, "positions_angstrom": {"Al": [[7.773, 8.833, 8.238], [7.207, 1.968, 8.056], [10.176, 1.879, 8.57], [10.069, 5.692, 5.015], [8.225, 4.778, 0.792], [5.341, 7.539, 6.818], [0.758, 7.703, 5.815], [9.457, 6.896, 2.791], [4.552, 6.196, 9.572], [1.631, 7.53, 2.571], [0.871, 4.447, 7.094], [1.658, 3.28, 4.722], [2.319, 1.412, 6.769], [0.625, 9.744, 8.225], [3.375, 3.662, 8.07], [2.961, 8.276, 7.983]], "Hf": [[4.556, 0.307, 2.09], [4.58, 0.28, 8.586], [9.157, 9.972, 2.56], [6.962, 2.579, 3.163], [7.351, 0.642, 0.138]], "O": [[9.433, 3.551, 0.877], [8.728, 1.566, 6.906], [8.255, 7.36, 9.129], [0.735, 1.506, 9.998], [5.861, 1.723, 1.334], [2.984, 4.48, 4.252], [3.484, 7.387, 6.348], [6.018, 1.988, 9.456], [1.721, 3.996, 0.574], [3.606, 7.178, 3.289], [0.399, 9.257, 9.914], [10.481, 8.206, 1.974], [7.313, 3.61, 7.39], [6.282, 6.749, 3.196], [8.839, 6.34, 1.225], [9.323, 9.583, 7.658], [7.17, 7.844, 6.916], [5.729, 3.62, 4.333], [3.012, 7.01, 9.297], [5.574, 6.381, 8.211], [5.581, 9.167, 1.826], [9.616, 7.644, 5.405], [0.023, 3.928, 5.31], [0.686, 0.817, 7.433], [1.944, 4.673, 8.493], [8.638, 5.765, 3.912], [3.312, 1.912, 8.303], [3.638, 0.201, 6.501], [5.251, 6.341, 0.593], [4.114, 3.901, 1.746], [8.715, 5.371, 6.392], [5.897, 6.13, 5.693], [2.322, 9.077, 1.825], [0.325, 0.444, 1.929], [8.553, 1.581, 9.367], [0.531, 6.309, 3.493], [3.712, 10.046, 3.93], [1.658, 8.531, 4.442], [4.088, 0.136, 0.059], [8.327, 2.698, 4.589], [2.672, 1.107, 1.984], [4.48, 4.1, 6.786], [6.758, 9.966, 9.162], [10.176, 10.432, 4.398], [7.582, 10.122, 5.35], [4.695, 8.835, 7.962], [10.112, 3.489, 7.842], [8.311, 8.308, 3.244], [8.515, 9.561, 0.62], [7.251, 4.714, 9.849], [6.955, 4.048, 1.766], [1.905, 1.481, 4.903], [4.24, 4.429, 9.514], [2.223, 6.248, 1.396], [8.133, 1.083, 2.132], [6.026, 0.989, 7.135], [2.083, 3.222, 6.544], [1.246, 3.286, 2.965], [0.22, 6.328, 9.799], [2.521, 9.872, 8.838], [0.878, 6.006, 6.243], [5.406, 8.622, 5.23], [1.314, 8.498, 7.235], [5.703, 1.058, 3.722]], "Ti": [[5.185, 7.393, 2.075], [1.765, 5.64, 10.089], [4.707, 4.737, 5.187], [2.579, 4.557, 2.29], [9.136, 10.53, 5.978], [3.589, 8.279, 4.699], [8.808, 3.416, 6.172]], "Zr": [[7.538, 7.255, 4.848], [1.647, 0.043, 3.54], [5.551, 3.583, 0.3], [5.413, 0.116, 5.433], [7.427, 5.64, 8.004], [9.605, 7.854, 0.007], [0.453, 2.546, 1.221], [1.989, 10.378, 0.277]]}}, "run_times": ["melt and quench on the learned potential PET-MAD-S 1.6 (with VASP's single points, to correct its pressure), 6 runs (97 to 100 atoms): 5,589 to 8,372 s each on 4 vCPUs (AMD EPYC).", "r²SCAN+rVV10 relaxation in VASP, 6 runs (97 to 100 atoms): 415 to 787 s each on 16 vCPUs (AMD EPYC, Intel Xeon).", "r²SCAN response to a field in VASP, 4 runs (97 to 100 atoms): 1,367 to 3,340 s each on 16 vCPUs (AMD EPYC).", "r²SCAN+rVV10 force constants in VASP, 4 runs (97 to 100 atoms): 485 to 830 s each on 16 vCPUs (AMD EPYC, Intel Xeon).", "r²SCAN+rVV10 elastic constants in VASP, 6 runs (97 to 100 atoms): 927 to 1,631 s each on 16 vCPUs (AMD EPYC, Intel Xeon).", "HSE06 levels in VASP, 4 runs (97 to 100 atoms): 181 to 382 s each on 16 vCPUs (AMD EPYC, Intel Xeon).", "r²SCAN optical spectrum in VASP, 4 runs (97 to 100 atoms): 880 to 1,158 s each on 16 vCPUs (AMD EPYC)."]}